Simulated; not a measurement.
{"formula": "NH4Cl", "space_group": "P-43m", "property": "the elastic constants, and the bulk, shear and Young's moduli", "method": {"name": "small strains, starting from the crystal as relaxed in optB86b-vdW", "program": "VASP 6.6.1", "run_in": "optB86b-vdW", "as_run": ["VASP strained the relaxed crystal, in optB86b-vdW."], "in_general": "The cell is strained slightly along each independent direction, its atoms are relaxed, and the elastic constants are read from the stresses, in the ground state's own method and magnetic order. The moduli are Hill's means for a dense polycrystal at 0 K. They say how a perfect crystal gives at first, and nothing of when it yields or breaks. Our DFT code, VASP or ABINIT gives the forces and stresses, and our own scripts fit the constants to them. Outside our DFT code they also relax the atoms, and they correct VASP's stress for its cutoff.", "caveats": ["The moduli of chains, molecules or separate atoms can depend strongly on how dispersion forces are treated. In our tests on seven such crystals, rVV10 multiplied r²SCAN's bulk modulus by 1.0 to 2.1, most in a noble gas and least in those with hydrogen bonds.", "At room temperature it is cubic, with its NH₄ ions in two orientations at random. This is the cubic form that it takes when cold, in which they all have the same."]}, "notes": ["VASP strained the relaxed crystal, in optB86b-vdW.", "The moduli of chains, molecules or separate atoms can depend strongly on how dispersion forces are treated. In our tests on seven such crystals, rVV10 multiplied r²SCAN's bulk modulus by 1.0 to 2.1, most in a noble gas and least in those with hydrogen bonds."], "values": {"bulk_modulus_in_GPa": 27, "shear_modulus_in_GPa": 15, "Young's_modulus_in_GPa": 39}, "structure": {"cell": {"a": 3.813}, "sites": [["N", "1a", 0, 0, 0], ["H", "4e", 0.1582, 0.1582, 0.1582], ["Cl", "1b", 0.5, 0.5, 0.5]], "relaxed_in": "optB86b-vdW", "starting_structure": "a calculated one from the Materials Project"}, "notes_on_the_results": {"notes": ["Elastic constants in GPa (atoms relaxed under strains of about 1%): C₁₁ = 47.8, C₁₂ = 16.8, C₄₄ = 15.2.", "A polycrystal, by Hill's mean: bulk modulus 27.2 GPa, shear modulus 15.3 GPa, Young's modulus 38.7 GPa, Poisson's ratio 0.26."]}, "run_times": {"this_calculation": ["The learned potential PET-OMat, finite-difference Hessian to precondition DFT's relaxation, 2 runs (6 atoms): 6 to 7 s each on 4 vCPUs (Intel Xeon).", "VASP, optB86b-vdW relaxation in a fixed cell for the elastic constants, 2 runs (6 atoms, 500 k-points, 3 steps): 38 to 56 s each on 16 vCPUs.", "Together these used 26 vCPU-minutes."]}}